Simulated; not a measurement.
{"formula": "Ta3O8", "space_group": "Pmma", "property": "electric field gradients and quadrupole couplings", "method": {"name": "r²SCAN", "program": "dft", "known_error": "In our tests on 74 crystals, none a known magnet or with a U, 83 quadrupole couplings lay typically 10% from the measured ones, but small ones can be far off, and in four salts with nearly degenerate d orbitals Fe's Mössbauer splittings were mostly 1.6 to 3 times too large."}, "notes": ["The gradients are for atoms at rest. Vzz is the tensor's principal value of largest size. A coupling is the size of eQVzz/h, for the isotope's tabulated quadrupole moment Q (Stone, IAEA, INDC(NDS)-0833, 2021). A site's number counts its element's sites in the structure's order.", "Spin–orbit coupling is left out, which can move the gradients at and beside Ta. In our tests it moved some heavy elements' by next to nothing, and Bi's in Bi₂Se₃ by over half.", "The gradients are those of the magnetic state, whose order, uneven filling of the orbitals or slight distortion can give a site a gradient or an asymmetry that the structure's symmetry forbids. Where it makes a site's atoms differ, the largest is given. An NQR line leaves out the hyperfine field of that order, which would split it.", "The remaining notes are on the crystal's structure and ground state.", "r²SCAN can give a metal moments that are too large, or that the real one lacks, and can choose the wrong order."], "caution": "Some of these results are doubtful; see the notes after them.", "structure": {"cell": {"a": 16.848, "b": 3.886, "c": 9.03}, "sites": [["Ta", "2e", 0.25, 0, 0.0584], ["Ta", "2e", 0.25, 0, 0.6915], ["Ta", "4i", 0.0596, 0, 0.8142], ["Ta", "4i", 0.1296, 0, 0.4011], ["O", "2a", 0, 0, 0], ["O", "2e", 0.25, 0, 0.4636], ["O", "2f", 0.25, 0.5, 0.0495], ["O", "2f", 0.25, 0.5, 0.6974], ["O", "4i", 0.0218, 0, 0.3338], ["O", "4i", 0.132, 0, 0.6254], ["O", "4i", 0.1673, 0, 0.2011], ["O", "4i", 0.175, 0, 0.88], ["O", "4j", 0.0613, 0.5, 0.8258], ["O", "4j", 0.129, 0.5, 0.4125]], "relaxed_in": "r²SCAN", "starting_structure": "a calculated one from the Alexandria database"}, "values": {"sites": {"Ta1": {"Vzz_1e21_V_per_m2": 14.5, "asymmetry": 0.92, "isotope": "181Ta", "quadrupole_coupling_size_MHz": 1112, "highest_NQR_line_MHz": 217}, "Ta2": {"Vzz_1e21_V_per_m2": -30.8, "asymmetry": 0.19, "isotope": "181Ta", "quadrupole_coupling_size_MHz": 2363, "highest_NQR_line_MHz": 504}, "Ta3": {"Vzz_1e21_V_per_m2": -23.7, "asymmetry": 0.3, "isotope": "181Ta", "quadrupole_coupling_size_MHz": 1817, "highest_NQR_line_MHz": 386}, "Ta4": {"Vzz_1e21_V_per_m2": 27.3, "asymmetry": 0.44, "isotope": "181Ta", "quadrupole_coupling_size_MHz": 2094, "highest_NQR_line_MHz": 440}, "O1": {"Vzz_1e21_V_per_m2": -2.15, "asymmetry": 0.93, "Vzz_axis": "at 84° to its shortest bond (to Ta)", "isotope": "17O", "quadrupole_coupling_size_MHz": 1.33, "highest_NQR_line_MHz": 0.357}, "O2": {"Vzz_1e21_V_per_m2": -0.47, "asymmetry": 0.08, "Vzz_axis": "along a", "isotope": "17O", "quadrupole_coupling_size_MHz": 0.29, "highest_NQR_line_MHz": 0.087}, "O3": {"Vzz_1e21_V_per_m2": -1.45, "asymmetry": 0.34, "Vzz_axis": "along b (towards a neighbouring Ta)", "isotope": "17O", "quadrupole_coupling_size_MHz": 0.898, "highest_NQR_line_MHz": 0.263}, "O4": {"Vzz_1e21_V_per_m2": -0.11, "asymmetry": 0.77, "Vzz_axis": "along b (towards a neighbouring Ta)", "isotope": "17O", "quadrupole_coupling_size_MHz": 0.07, "highest_NQR_line_MHz": 0.019}, "O5": {"Vzz_1e21_V_per_m2": -2.07, "asymmetry": 0.67, "Vzz_axis": "at 72° to its shortest bond (to Ta)", "isotope": "17O", "quadrupole_coupling_size_MHz": 1.28, "highest_NQR_line_MHz": 0.358}, "O6": {"Vzz_1e21_V_per_m2": 1.22, "asymmetry": 0.1, "Vzz_axis": "at 60° to its shortest bond (to Ta)", "isotope": "17O", "quadrupole_coupling_size_MHz": 0.756, "highest_NQR_line_MHz": 0.226}, "O7": {"Vzz_1e21_V_per_m2": -3.03, "asymmetry": 0.24, "Vzz_axis": "at 48° to its shortest bond (to Ta)", "isotope": "17O", "quadrupole_coupling_size_MHz": 1.87, "highest_NQR_line_MHz": 0.556}, "O8": {"Vzz_1e21_V_per_m2": 1.42, "asymmetry": 0.92, "Vzz_axis": "at 32° to its shortest bond (to Ta)", "isotope": "17O", "quadrupole_coupling_size_MHz": 0.877, "highest_NQR_line_MHz": 0.235}, "O9": {"Vzz_1e21_V_per_m2": 1.83, "asymmetry": 0.17, "Vzz_axis": "at 88° to its shortest bond (to Ta)", "isotope": "17O", "quadrupole_coupling_size_MHz": 1.13, "highest_NQR_line_MHz": 0.338}, "O10": {"Vzz_1e21_V_per_m2": -1.1, "asymmetry": 0.34, "Vzz_axis": "along b (towards a neighbouring Ta)", "isotope": "17O", "quadrupole_coupling_size_MHz": 0.68, "highest_NQR_line_MHz": 0.199}}}, "ground_state": {"method": "r²SCAN", "program": "dft", "energy_above_hull_meV_per_atom": 91, "magnetic_order": "ferromagnetic", "kind_of_order_is_decided_in_this_method": false}, "notes_on_the_results": {"notes": ["At O3, a coarser mesh of k-points changes the gradient by 15%.", "At O4, a coarser mesh of k-points changes the gradient by 26%.", "At O10, a coarser mesh of k-points changes the gradient by 20%.", "By Löwdin's projections, O1's p orbital along the axis of Vzz holds 1.68 electrons, and the two across it 1.58 each on average; O5's p orbital along the axis of Vzz holds 1.68 electrons, and the two across it 1.60 each on average; O7's p orbital along the axis of Vzz holds 1.68 electrons, and the two across it 1.60 each on average. These counts move charge from anions to cations, so they compare only between sites with like neighbours, and to about 0.03 electron. In our tests an imbalance of under 0.2 electron followed the gradient poorly.", "At Ta1, Ta2, Ta3 and Ta4, a coarser mesh of k-points may change the gradient by up to a quarter, or by 0.04 × 10²¹ V/m² where it is small.", "Where the asymmetry is near 1, Vzz's sign and axis say little.", "The remaining notes are on the crystal's structure and ground state.", "The magnetic order is undecided, since the lowest states are too close to rank with confidence.", "The ground state's Fermi level lies about 0.5 eV below a gap of about 2.7 eV, with 4 holes between them for every 44 atoms. The crystal's carriers and moments are those of holes in its anions' p bands. A functional without exact exchange spreads such holes too far, and so can a hybrid on the same symmetric structure. A real crystal would probably trap them, on single anions or in bonds between two, and not be a magnetic metal."]}, "run_times": {"this_property": ["r²SCAN single point with electric field gradients, 2 runs (44 atoms, spin-polarised): 72 s (96 k-points) and 2.4 min (168 k-points) on 16 vCPUs (AMD EPYC).", "r²SCAN single point (44 atoms, 144 k-points, spin-polarised): 2.4 min on 16 vCPUs (AMD EPYC).", "Together these used 96 vCPU-minutes."]}}